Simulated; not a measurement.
{"formula": "MoSi2", "space_group": "I4/mmm", "property": "dilute substitutional solute", "of": {"solute": "Sb"}, "method": {"name": "r²SCAN supercell, relaxed in a fixed cell and corrected for its strain", "program": "dft", "known_error": "In pure non-magnetic metals, plain r²SCAN missed 22 measured heats of solution by 0.13 eV on average and up to 0.5, 32 changes of volume by 0.6 Å³ and up to 3.8, with transition metals' the worst, and 18 bindings with a vacancy by 0.07 eV and up to 0.2, and all three heats at saturation were 0.3 to 0.7 eV too high; no compound was checked."}, "notes": ["One atom of Sb took the place of one of Si or Mo in a supercell of 60 atoms that repeats every 10.1 Å, and the atoms were relaxed in the fixed cell. Each of two unlike sites was calculated.", "No site between the atoms was calculated. Each relaxation kept its starting symmetry, so a lower form with less would have been missed. Zero-point motion and the entropy of vibrations are left out."], "caution": "Some of these results are doubtful; see the notes after them.", "values": {"replaces": "Si", "heat_of_solution_from_its_element_eV": 1.76, "chemical_potential_of_the_replaced_atom_for_that_heat_from_its_element_eV": -0.55, "heat_of_solution_at_saturation_eV": 1.76, "change_of_volume_Å3_per_solute_atom": 9.4, "strongest_binding_with_a_neighbouring_vacancy_that_is_not_rare_at_that_chemical_potential_eV": null}, "structure": {"cell": {"a": 3.202, "c": 7.819}, "sites": [["Mo", "2a", 0, 0, 0], ["Si", "4e", 0, 0, 0.3353]], "relaxed_in": "r²SCAN", "starting_structure": "a measured one from the Crystallography Open Database"}, "ground_state": {"method": "r²SCAN", "program": "dft", "energy_above_hull_meV_per_atom": 0, "magnetic_order": "none"}, "notes_on_the_results": {"notes": ["With a vacancy of Si at 2.58 Å, a check fails. The electrons or holes that it frees crowd the bands of so small a supercell, which can make its energy far too high. So any figure below for the binding energy is only as calculated, and doesn't count as a value.", "Its heat of solution on Si is 1.76 eV, counted from rhombohedral Sb (space group R-3m). That is for the growth of the host that favours the solute most, with a chemical potential, counted from the element at 0 K, of −0.55 eV for Si, in equilibrium with solid Mo₅Si₃ from the Materials Project. It would be 6.75 eV on Mo, in the growth that favours each. So those differences aren't site preferences. In a growth in which the host is poorest in Si, the Sb prefers the site of Si to that of Mo by 6.10 eV. In a growth in which the host is poorest in Mo, the Sb prefers the site of Si to that of Mo by 4.44 eV. None of the compounds of Sb that were calculated would form first in that growth, so the heat at saturation is the same. The higher that is, the less dissolves.", "Relaxing moves the nearest atoms: 5 Si by 0.10 Å outwards on average; 5 Mo by 0.05 Å outwards on average. By the cell's stress and the host's bulk modulus, each atom of Sb would swell the crystal by 9.4 Å³, or 70% of a mean atom's volume. For the fixed cell's strain, 0.05 eV has been taken off its energy there. For so large a misfit, larger cells changed the heats by up to 0.2 eV in our tests. No moment was put on the solute.", "Its binding energy with a vacancy of Si at 2.58 Å is 1.21 eV, so they attract. There the Sb, which is on Si, moves 0.14 Å towards the empty site. With other neighbours it is 1.08 eV for Si at 2.63 Å, 0.70 eV for Mo at 2.62 Å and 0.59 eV for Mo at 2.60 Å. Each is counted from the solute and the vacancy in cells of their own, with every cell corrected for its strain. A lone vacancy takes 2.39 eV on Si and 3.61 eV on Mo, in the growth for which the heat of solution is given. A kind that takes over 0.3 eV more than the cheapest is rare, and its binding doesn't count.", "With the Sb on Mo, a check fails. The electrons or holes that it frees crowd the bands of so small a supercell, which can make its energy far too high. That bears on no value, but does on any figure above for that site or pair."]}, "run_times": {"this_property": ["Choice of a supercell: 4 s on 16 vCPUs (Intel Xeon).", "r²SCAN single point, 3 runs (3 atoms, 4,000 k-points): 35 to 55 s each on 4 vCPUs (Intel Xeon), summing to 2.4 min.", "r²SCAN single point, 16 runs: from 20 s (59 atoms, 3×3×3 k-mesh, spin-polarised) to 4.1 min (59 atoms, 200 k-points) on 16 vCPUs (AMD EPYC), summing to 21 min.", "r²SCAN relaxation in a fixed cell, 16 runs (3×3×3 k-mesh): from 18 s (60 atoms, 6 steps) to 65 s (59 atoms, 7 steps) on 16 vCPUs (AMD EPYC), summing to 8.9 min.", "Together these used 8.2 vCPU-hours.", "Its runs, timed or not, include those on the perfect crystal, but not any shared ones behind its elements' energies and its competing phases."]}}